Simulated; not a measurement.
{"molecule": "Zr(NH2)4", "what": "The cross section and rate for the ionisation of tetraamidozirconium by electrons, with its polarisability, in the gas", "formula": "H8N4Zr", "ligands": {"NH2": "amido"}, "about": "Each species is calculated as one molecule in vacuum, in its lowest form found. Molecules are chosen to fill series, and some have never been made.", "series": ["The ions of M(NH2)4, in the gas", "The ions of Zr(NH2)3X, in the gas", "The ions of ZrX4, in the gas", "The ions of ZrF₄₋ₙ(NH2)ₙ, in the gas", "The ions of ZrCl₄₋ₙ(NH2)ₙ, in the gas", "The ions of Zr(NH2)ₙ, in the gas", "The ions of Zr(NH2)₄₋ₙ(NMe2)ₙ, in the gas"], "method": {"structure": "The lowest form found of the neutral, a singlet, from starts that the learned potential OrbMol-v2 proposed. It was relaxed in ωB97X-D3(BJ), in PySCF.", "cross_section": "The binary-encounter-Bethe (BEB) model of Kim and Rudd (Phys. Rev. A 50, 3954), a formula with no fitted constant, on the binding and kinetic energies of Hartree–Fock orbitals from PySCF 2.15.1. Those are in def2-TZVP. The level with the largest share (100%) of the orbital that ωB97X-D3(BJ)'s ion lacks is moved to ωB97M-V's vertical ionisation energy, as is any that lies above that, and the others keep Hartree–Fock's energies, which are often too deep. The rates depend strongly on those levels, so they're rougher than the peak. It's the total over all the ions that a collision gives, but leaves out excitation followed by autoionisation. Orbitals of like energies are listed together. Atoms beyond Ne have that basis uncontracted, and SBKJC core potentials, after Huo and Kim (Chem. Phys. Lett. 319, 576). Ionisation from those cores is left out.", "on_G₀W₀'s_levels": "The same sum, on ωB97X-D3(BJ)'s orbitals in that basis, with their binding energies from PySCF's G₀W₀ (density-fitted, by analytic continuation), and with no level moved. Each estimates a band of the photoelectron spectrum, without spin–orbit coupling, though beyond about 20 eV a real band often breaks up into satellites. Levels that DFT puts deeper than 40 eV only keep DFT's energies, and are marked so. A level's make-up is Löwdin's, in the free atoms' orbitals.", "dipole_and_polarisability": "ωB97M-V without its VV10 term, in PySCF, with all electrons in x2c-TZVPPall and diffuse functions. The polarisability is the electronic part alone, from the dipole in small static fields."}, "checks_against_measurements": ["On 1 measured peak cross section of a transition metal's compound, BEB on Hartree–Fock's levels is off by 0.30 Å² (2.0%), but that is too few to judge. BEB on G₀W₀'s levels is off by 9.7%.", "The rates, and the cross sections away from the peak, aren't checked.", "On 23 measured first photoelectron bands of transition metals' compounds (mostly closed shells), G₀W₀ is off by a mean of 0.25 eV (2.6%) and at most 0.7 eV, which passes the limit of 5% that was set beforehand. Their deeper levels aren't checked.", "On 16 measured polarisabilities (of hydrides, halides, three metallocenes and OsO4), ωB97M-V is off by a mean of 0.31 Å³ (3.6%), which passes the limit of 6% that was set beforehand, as do its trends. It had no case like this one, so this counts as unchecked."], "vertical_ionisation_energy_eV": {"ωB97M-V": 8.99, "PBE0-D3(BJ)": 8.48, "r²SCAN-D4": 8.14, "B2GP-PLYP-D3(BJ)": 8.85, "CCSD(T)": 8.99}, "Hartree–Fock_orbitals_[binding_eV,kinetic_eV,electrons]": [[10.1, 38.7, 4, "moved to the ionisation energy"], [10.4, 38.1, 2], [10.9, 36.2, 2], [13.8, 43.7, 6], [14.1, 39.7, 2], [16.8, 34.6, 8], [29.2, 50.2, 8], [41.1, 40.5, 6], [68.3, 27.7, 2], [422.0, 601.9, 8]], "BEB_cross_section_Å²": {"10 eV": 0.306, "12 eV": 1.22, "15 eV": 2.86, "20 eV": 6.06, "30 eV": 10.5, "50 eV": 14.2, "70 eV": 15.1, "100 eV": 14.8, "200 eV": 11.9, "500 eV": 7.09, "1000 eV": 4.32}, "its_peak": {"eV": 76, "Å²": 15.2}, "BEB_rate_coefficient_for_Maxwellian_electrons_m³_per_s": {"kT = 2 eV": {"value": 5.8e-16, "with_the_methods'_highest_and_lowest_ionisation_energies": [5.8e-16, 8.9e-16]}, "kT = 3 eV": {"value": 4e-15, "with_the_methods'_highest_and_lowest_ionisation_energies": [4e-15, 5.3e-15]}, "kT = 5 eV": {"value": 2.3e-14, "with_the_methods'_highest_and_lowest_ionisation_energies": [2.3e-14, 2.7e-14]}, "kT = 10 eV": {"value": 1.1e-13, "with_the_methods'_highest_and_lowest_ionisation_energies": [1.1e-13, 1.2e-13]}}, "on_G₀W₀'s_levels": {"G₀W₀_levels_[binding_eV,kinetic_eV,electrons,make-up]": [[9.1, 39.9, 4, "95% N 2p"], [9.4, 39.1, 2, "85% N 2p"], [9.8, 37.0, 2, "83% N 2p"], [12.4, 45.0, 6, "68% N 2p"], [12.7, 40.4, 2, "75% N 2p"], [15.7, 35.4, 8, "64% N 2p, 32% H 1s"], [25.2, 50.9, 8, "60% N 2s, 30% H 1s"], [36.3, 40.4, 6, "95% Zr 4p"], [59.9, 27.8, 2, "96% Zr 4s", "DFT's"], [390.8, 601.4, 8, "100% N 1s", "DFT's"]], "BEB_cross_section_Å²": {"10 eV": 0.377, "12 eV": 1.52, "15 eV": 3.7, "20 eV": 7.42, "30 eV": 12.3, "50 eV": 16.3, "70 eV": 17.1, "100 eV": 16.7, "200 eV": 13.3, "500 eV": 7.84, "1000 eV": 4.76}, "its_peak": {"eV": 74, "Å²": 17.2}, "BEB_rate_coefficient_for_Maxwellian_electrons_m³_per_s": {"kT = 2 eV": 7.4e-16, "kT = 3 eV": 5.1e-15, "kT = 5 eV": 2.8e-14, "kT = 10 eV": 1.3e-13}, "agreement": "Its first level, at 9.07 eV, is 1% above ωB97M-V's vertical ionisation energy without its spin–orbit shift. Its peak is 13% above that on Hartree–Fock's levels, and its rate at kT = 3 eV is 26% above theirs."}, "in_ωB97M-V": {"dipole_moment_D": 0.0, "mean_polarisability_Å³": 12.3}, "atoms_in_ωB97X-D3(BJ)_Å": "Zr 0.000 0.000 0.000; N 1.085 1.001 -1.424; H 1.362 0.601 -2.312; H 1.492 1.924 -1.348; N 0.685 -1.931 0.100; H 1.663 -2.189 0.054; H 0.132 -2.776 0.129; N 0.219 0.916 1.822; H -0.280 1.752 2.102; H 0.767 0.592 2.608; N -1.990 0.013 -0.498; H -2.741 -0.162 0.158; H -2.395 0.257 -1.392", "run_times": ["ωB97X-D3(BJ) relaxations of a neutral species, with its vibrations, and its single points in four functionals and with spin–orbit coupling, and its ions at that structure, its Hartree–Fock orbitals and its dipole in small fields, in PySCF (13 atoms): 537 s on 8 vCPUs (AMD EPYC).", "ωB97X-D3(BJ) single points of a neutral and its cation, with the neutral's Hartree–Fock orbitals and G0W0 levels, in PySCF (13 atoms): 75 s on 4 vCPUs (Intel Xeon)."]}